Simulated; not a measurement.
{"formula": "Ag2ZnGeS4", "space_group": "I-4", "property": "relaxed structure and formation energy", "method": {"name": "r²SCAN", "program": "dft", "known_error": "On compounds other than oxides and halides in our tests, it missed measured formation enthalpies by 0.06 eV per atom and volumes by 1.6% on average. Its competing phases and elements may have used one too. Put on one zero, their energies agreed within 0.13 meV per atom in nine of ten, but about one magnetic run in fifty ended in another state."}, "notes": ["A learned potential took the relaxation's first steps, and DFT finished it. No distortion of lower symmetry was looked for, except any that an order of spins or orbitals brings, so the crystal may be unstable against one.", "The hull is built from a list of measured and predicted phases of these elements, in the same method. Most of those were relaxed by a learned potential and then loosely by DFT, which in a few left the potential's cell as it was.", "In our tests the cohesive energies of 22 transition metals missed by 0.4 eV per atom on average, and a compound carries its elements' errors in proportion.", "A label such as Ag1 counts that element's sites, in the structure's order.", "The formation energy is relative to fcc Ag, hcp Zn, diamond Ge and orthorhombic S₈.", "Our list of phases has no other structure of this formula, so none was compared.", "The relaxed crystal is itself among the listed phases, one from the Materials Project.", "r²SCAN puts Cu's and Ag's filled d levels too high, so such a compound's gap is typically 0.6 to 1.1 eV too narrow, and can close."], "values": {"formation_energy_eV_per_atom": -0.486, "energy_above_hull_meV_per_atom": 0, "cohesive_energy_eV_per_atom": 3.35, "band_gap_eV": 1.45, "gap_is_direct": true, "least_direct_gap_eV": 1.45, "density_g_per_cm3": 4.66, "volume_Å3_per_atom": 21.47, "magnetic_order": "none", "dimensions_of_bonding": 3, "is_polar": false, "nearest_neighbours_Å": {"Ge–S": 2.23, "Zn–S": 2.33, "Ag–S": 2.54}, "neighbours": {"Ag1": "4 S at 2.54 Å [AgS₄ tetrahedron, angles 106 to 117°]", "Ag2": "4 S at 2.57 Å [AgS₄ tetrahedron, angles 104 to 121°]", "Zn": "4 S at 2.33 Å [ZnS₄ tetrahedron]", "Ge": "4 S at 2.23 Å [GeS₄ tetrahedron]", "S": "1 Ge at 2.23 Å, 1 Zn at 2.33 Å and 2 Ag at 2.54 and 2.57 Å"}, "shortest_distances_of_other_pairs_Å": {"Ag–Ag": 3.88, "Ag–Zn": 3.88, "Ag–Ge": 3.88, "Zn–Ge": 3.88}, "lowest_mixture_of_other_formulas": [{"formula": "Ag2GeS3", "space_group": "Cc", "share_of_atoms": 0.75, "formation_energy_eV_per_atom": -0.301, "structure_is_from": "our own calculations"}, {"formula": "ZnS", "space_group": "F-43m", "share_of_atoms": 0.25, "formation_energy_eV_per_atom": -0.982, "structure_is_from": "the Materials Project"}], "energy_above_that_mixture_meV_per_atom": -14}, "measured": ["Measured on Ag2ZnGeS4 (tetragonal, I-42m): band gap 2.5 eV.", "Measured on Ag2ZnGeS4 (phase not stated): band gap 2.5 eV (powder).", "Measured on Ag2ZnGeS4 (tetragonal): density 4.6799 g/cm³ (calculated from X-ray cell).", "Measured on Ag2ZnGeS4 (tetragonal): density 4.6799 g/cm³ (calculated from X-ray lattice parameters).", "Measured on Ag2ZnGeS4 (phase not stated): formation enthalpy -449.2 kJ/mol (298.15 K, from equilibrium with GeS, GeS2 and ZnS, extrapolated from about 500 K, EMF of galvanic cells).", "Measured on Ag2ZnGeS4 (phase not stated): formation enthalpy -449.2 kJ/mol (298 K)."], "structure": {"cell": {"a": 5.743, "c": 10.414}, "sites": [["Ag", "2a", 0, 0, 0], ["Ag", "2c", 0, 0.5, 0.25], ["Zn", "2b", 0, 0, 0.5], ["Ge", "2d", 0, 0.5, 0.75], ["S", "8g", 0.2101, 0.2598, 0.6275]], "relaxed_in": "r²SCAN", "before_relaxation": {"source": "a calculated one from the Materials Project", "space_group": "I-4", "cell": {"a": 5.799, "c": 10.525}, "sites": [["Ag", "2a", 0, 0, 0], ["Ag", "2c", 0, 0.5, 0.25], ["Zn", "2b", 0, 0, 0.5], ["Ge", "2d", 0, 0.5, 0.75], ["S", "8g", 0.2111, 0.2611, 0.6274]]}}, "notes_on_the_results": {"notes": ["Through its 4 S, each Ag shares corners with 4 Ag (Ag–S–Ag 99°), 4 Zn and 4 Ge. Through its 4 S, Zn shares corners with 8 Ag and 4 Ge. Through its 4 S, Ge shares corners with 8 Ag and 4 Zn.", "No moments survive from a start with parallel spins.", "The band gap is direct, at Γ."]}, "run_times": {"relaxation_and_ground_state": ["r²SCAN single point, 2 runs (8 atoms): 7 s (4×4×4 k-mesh, spin-polarised) and 7 s (245 k-points) on 4 vCPUs.", "r²SCAN relaxation (8 atoms, 4×4×4 k-mesh, 5 steps): 13 s on 4 vCPUs (Intel Xeon 6975P-C).", "r²SCAN single point with band energies (8 atoms, 4×4×4 k-mesh, bands at 62 k-points): 5 s on 16 vCPUs (AMD EPYC).", "r²SCAN single point with band energies (8 atoms, 4×4×4 k-mesh, bands at 18 k-points): 7 s on 4 vCPUs (Intel Xeon 6975P-C).", "Together these used 3.6 vCPU-minutes."]}}